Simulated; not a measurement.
{"formula": "K5(AsO4)F2", "space_group": "Amm2", "property": "refractive index and optical absorption", "method": {"name": "r²SCAN by independent particles, moved to HSE06's gap, without excitons, local fields, phonons or spin–orbit coupling", "program": "dft", "known_error": "In our tests on 54 crystals with direct gaps over 1.2 eV, it missed the refractive index measured below the gap by 3% on average, while Abbe numbers were about a quarter too high, and absorption near the edge was often only half the measured."}, "notes": ["The remaining notes are on the crystal's structure and ground state.", "The gap in r²SCAN is typically 20 to 30% too narrow, by our tests."], "values": {"refractive_index_at_long_wavelengths": 1.51, "electronic_permittivity": 2.28, "refractive_index_at_589_nm": 1.52, "birefringence_at_long_wavelengths": 0.003, "birefringence_at_589_nm": 0.002, "abbe_number": 59, "onset_of_direct_absorption_at_1_per_μm_eV": 6.07, "onset_above_band_gap_eV": 0.69, "onset_of_direct_absorption_at_10_per_μm_eV": 6.72, "direct_absorption_at_589_nm_per_μm": 0, "efficiency_of_an_ideal_solar_cell_0.5_μm_thick_by_direct_absorption_percent": 0.0}, "structure": {"cell": {"a": 7.625, "b": 9.568, "c": 6.182}, "sites": [["K", "2a", 0, 0, 0], ["K", "8f", 0.2625, 0.1856, 0.4849], ["As", "2b", 0.5, 0, 0.9849], ["O", "4c", 0.3189, 0, 0.1456], ["O", "4e", 0.5, 0.1428, 0.821], ["F", "4d", 0, 0.2173, 0.7456]], "relaxed_in": "r²SCAN", "starting_structure": "a calculated one from the Alexandria database"}, "ground_state": {"method": "r²SCAN", "program": "dft", "energy_above_hull_meV_per_atom": 33, "magnetic_order": "none"}, "notes_on_the_results": {"notes": ["Every transition is moved up by 1.11 eV, which makes the least direct gap 5.38 eV, as in HSE06. That is also its band gap.", "The transition across r²SCAN's least direct gap, at Γ, is weak: its Kane energy 2|p|²/m is 0.02 eV, as a mean over polarisations (0.05 along a, 0.00 along b and 0.00 along c). The first transition at that point whose mean Kane energy is 1 eV or more lies 0.65 eV higher.", "Direct absorption that is under 1 per μm, but can still matter in a thick piece, begins at the least direct gap of 5.38 eV.", "Some polarisation reaches 1 per μm at 6.03 eV, and at 6.30 eV all of them do, a spread of 0.27 eV. By axis, it is first reached at 6.30 eV along a, 6.03 eV along b and 6.22 eV along c.", "Up to 12 eV, the mean ε₂, smoothed by 0.1 eV, has peaks of 1.7 at 8.5 eV and 2.5 at 11.8 eV.", "The onsets share the error of HSE06's gap. In our tests on crystals other than halides to which it gave 4 to 6 eV, HSE06 missed 14 measured band gaps by 0.4 eV on average, nearly always too narrow, and 28 edges of absorption by as much, either way."]}, "run_times": {"this_property": ["HSE06 single point with band energies (12 atoms, 24 k-points, bands at 3 k-points): 23 s on 16 vCPUs (Intel Xeon).", "r²SCAN single point with independent-particle optics (12 atoms, 96 k-points, 48-point k-mesh for the optics, 94 bands, k·p interpolation between the k-points): 69 s on 4 vCPUs (Intel Xeon).", "r²SCAN single point with independent-particle optics (12 atoms, 96 k-points, 1 k-point for the optics, 25 empty bands): 40 s on 4 vCPUs (Intel Xeon).", "Together these used 13 vCPU-minutes."]}}